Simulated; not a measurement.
{"formula": "K2USb2S6", "space_group": "C2/m", "property": "magnetic ordering temperature, exchange couplings and magnons", "method": {"name": "r²SCAN+rVV10 fit to collinear orders' energies, with a classical Monte Carlo", "program": "The DFT code and UppASD 6.0.2", "known_error": "Our tests had too few crystals with such spins to give its error."}, "notes": ["These values belong to the calculated collinear order, which may well not be the real one, and another order would have others.", "The couplings are from the energies of collinear orders, with the relaxed crystal held. 10 runs were made, in cells of up to 22 atoms. The k-meshes have 30 to 45 points.", "The Curie–Weiss temperature is much rougher than an ordering temperature, and can have the wrong sign where couplings compete.", "With the same couplings, quantum spins S would have mean-field and Curie–Weiss temperatures (S + 1)/S times as large as these classical ones.", "The remaining notes are on the crystal's structure and ground state.", "A partly filled 5f shell has several states in r²SCAN, and a calculation can end in one that is up to 0.1 eV per atom above the lowest, with another gap and another ranking of the magnetic orders.", "The ground state's moments on uranium are the spins alone, without the orbital moments that spin–orbit coupling brings. The real moments on uranium, and their order, may be quite different, or they may vanish.", "r²SCAN puts the filled 5f levels of uranium too high and the empty ones too low, so the real gap may be much wider than r²SCAN's.", "With spin–orbit coupling a gap in r²SCAN+rVV10 is usually too narrow, so it needn't be nearer the real one than the gap without.", "r²SCAN+rVV10 can choose the wrong magnetic order, or give one to a crystal that really has none."], "caution": "Some of these results are doubtful; see the notes after them.", "structure": {"cell": {"a": 6.945, "b": 12.086, "c": 7.749, "beta": 107.96}, "sites": [["K", "4g", 0, 0.1691, 0], ["U", "2c", 0, 0, 0.5], ["Sb", "4h", 0, 0.3305, 0.5], ["S", "4i", 0.2527, 0, 0.2993], ["S", "8j", 0.2304, 0.1675, 0.6992]], "relaxed_in": "r²SCAN+rVV10", "starting_structure": "a calculated one from the Alexandria database"}, "values": {"neel_temperature_K": null}, "ground_state": {"method": "r²SCAN+rVV10", "program": "dft", "energy_above_hull_meV_per_atom": 41, "magnetic_order": "antiferromagnetic"}, "notes_on_the_results": {"notes": ["Because of the f moments of U, none of the figures below is given as a value.", "They are fitted to E = −Σ J e·e over pairs of unit vectors, so a positive J favours parallel spins. There are 4 couplings, out to 8.7 Å, which take in those of longer bonds. The fit misses the energies by 0.00 meV per spin, where those energies span 1.5 meV per spin. The spins are U 2.0 μB, by the orders' net moments. Spin–orbit coupling is left out, and the functional describes the f moments of U badly, so what follows may be far from the truth.", "The chief couplings in meV, each with the first atom's number of such neighbours and how their spins lie: U–U −0.30 (2 at 6.94 Å, parallel), −0.36 (4 at 6.97 Å, opposed), +0.01 (2 at 7.75 Å, parallel), +0.01 (2 at 8.66 Å, parallel).", "All of one atom's couplings add up to: U +0.88 meV. In such a sum each counts as positive where it favours this order. In the model, parallel spins lie 1.5 meV per spin above this order, with the structure held.", "Cooled in UppASD, the model ends in a spiral or canted state, 0.09 meV per spin below this order. That gain is 17.4% of the cooled state's energy. In that state the U–U pairs at 6.94 Å that are parallel in this order have a mean cosine of −0.22, and the U–U pairs at 6.97 Å that are opposed in this order have a mean cosine of −0.62.", "In a classical Monte Carlo (UppASD) the cooled state orders at 1.6 K, against 4.1 K in mean field. That state isn't the collinear order that was calculated. The Curie–Weiss temperature is −7.8 K for these classical spins."]}, "run_times": {"this_property": ["r²SCAN+rVV10 single point, 10 runs (22 atoms, spin-polarised): from 22 s (40 k-points) to 75 s (45 k-points) on 16 vCPUs (Intel Xeon), summing to 6.5 min.", "UppASD, classical Heisenberg Monte Carlo temperature scan with the model's ground state (2 spins and 10 couplings per cell, supercells of some thousands of spins): 43 s on 16 vCPUs (Intel Xeon).", "Together these used 1.9 vCPU-hours."]}}